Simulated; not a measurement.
{"formula": "Ge", "space_group": "Fd-3m", "property": "a dopant's or impurity's charge states, levels and formation energy", "of": {"defect": "Sb on Ge's site"}, "series": ["Guests on Ge's site in Ge (Fd-3m)", "Sb on Ge's site in different crystals"], "results": {"r²SCAN": {"method": {"name": "r²SCAN supercell at one k-point, searched from several starting structures in PBEsol, corrected for its size, and set against HSE06's band edges, with the energies of the states that are stable or nearly so from a larger supercell of 128 atoms at four k-points", "program": "VASP 6.6.1 for the supercells and the alignment of the band edges, and our DFT code for the host's permittivities, gap in HSE06 and competing phases, with our own scripts for the search, the relaxations and the size correction", "known_error": "As it's run here, 16 levels of single donors were 0.12 eV from measured ones on average, or 39% of their mean depth. It gave no value for 4 more, which may be the harder ones. For impurities of all sorts it missed our pass mark in Ge, since it lacked over a fifth of the levels and it often mistook the change from one guest to another: 29 levels were 24% of the gap off on average, and mostly too high. The tests of the method as it's run here weren't blind: the calculation, and our rules for which values count, were refined after results on those cases had been seen, though nothing was fitted to them. With earlier builds and no larger supercell, a blind test missed our pass mark on 20 donors, whose depths were 0.15 eV from measured ones on average (75% of the mean depth). Formation energies were checked only for 8 interstitial 3d metals in Si, and were 0.43 eV (16%) from measured ones on average, and mostly too low.", "formation_energies": "They are VASP's, all lowered by 0.02 eV, which is our DFT code's difference from it on single points at a charge of +1, each with its own elements. That is because VASP's PAW files here are lighter."}, "values": {"host_band_gap_in_HSE06_eV": 0.76, "stable_charges": [1, 0], "transition_levels": [{"charges": "+1/0", "rests_on": "a hydrogen-like model with r²SCAN's band mass", "above_valence_band_eV": 0.76, "below_conduction_band_eV": 0.0, "kind": "shallow donor"}], "formation_energy_with_fermi_level_at_valence_band_top_eV": {"+1": 0.34, "0": 1.09}, "formation_energy_with_fermi_level_in_mid_gap_eV": 0.71, "growth_for_these_energies": {"favours_the_defect": "most", "chemical_potentials_from_elements_at_0_K_eV": {"Sb": 0.0, "Ge": 0.0}, "in_equilibrium_with": ["elemental Sb"]}}, "bader_charges": {"method": "Bader's partition of r²SCAN's density in our DFT code, on VASP's structures and spins, in units of e. They are usually much smaller than formal charges.", "by_the_cell's_charge": {"+1": {"guest": 0.0, "atom_that_it_replaces": 0.0, "nearest_neighbours": [{"element": "Ge", "count": 4, "mean_charge": 0.01, "in_the_perfect_crystal": 0.0}]}}}, "second_code": {"method": "Our DFT code repeated the stable states in r²SCAN as single points on VASP's structures and spins, with its own PAW files and its own energies of the elements. It then searched each for a lower electronic state, with the spin free and the atoms held. The structures, the band edges, any change in a larger supercell and any hydrogen-like estimate are taken from the first calculation, so those aren't checked.", "formation_energy_from_the_elements_in_mid_gap": {"VASP_eV": 0.74, "dft_eV": 0.71, "difference_as_percent": -3.1}, "search_by_charge": {"+1": "It found no state more than 0.05 eV lower."}}}, "HSE06": {"method": {"name": "HSE06 supercell at one k-point, with the atoms relaxed from where r²SCAN left them after a search in PBEsol, and corrected for its size, with r²SCAN's changes of energy in a larger supercell of 128 atoms at four k-points", "program": "Our DFT code, after the semilocal runs in VASP 6.6.1, with our own scripts for the search, the relaxations and the size correction", "known_error": "As it's run here, 19 levels of single donors were 0.10 eV from measured ones on average, or 32% of their mean depth. It gave no value for 1 more, which may be the harder ones. For impurities of all sorts it missed our pass mark in Ge, since it lacked over a fifth of the levels and it often mistook the change from one guest to another: 30 levels were 24% of the gap off on average, and mostly too high. The tests of the method as it's run here weren't blind: the calculation, and our rules for which values count, were refined after results on those cases had been seen, though nothing was fitted to them. With an earlier build of VASP, no larger supercell and the atoms held, a blind test missed our pass mark on 20 donors, whose depths were 0.13 eV from measured ones on average (59% of the mean depth)."}, "values": {"host_band_gap_eV": 0.76, "stable_charges": [1, 0], "transition_levels": [{"charges": "+1/0", "rests_on": "a hydrogen-like model with r²SCAN's band mass", "above_valence_band_eV": 0.76, "below_conduction_band_eV": 0.0, "kind": "shallow donor"}]}}, "DD-RSH-CAM": {"method": {"name": "DD-RSH-CAM supercell at one k-point, with the atoms relaxed from where r²SCAN left them after a search in PBEsol, and corrected for its size, with r²SCAN's changes of energy in a larger supercell of 128 atoms at four k-points", "program": "Our DFT code, after the semilocal runs in VASP 6.6.1, with our own scripts for the search, the relaxations and the size correction", "known_error": "As it's run here, 20 levels of single donors were 0.15 eV from measured ones on average, or 50% of their mean depth, and mostly too deep. For impurities of all sorts it missed our pass mark in Ge, since it lacked over a fifth of the levels and it often mistook the change from one guest to another: 30 levels were 23% of the gap off on average, and mostly too high. The tests of the method as it's run here weren't blind: the calculation, and our rules for which values count, were refined after results on those cases had been seen, though nothing was fitted to them. With an earlier build of VASP, no larger supercell and the atoms held, a blind test missed our pass mark on 17 donors, whose depths were 0.19 eV from measured ones on average (79% of the mean depth)."}, "values": {"host_band_gap_eV": 0.71, "stable_charges": [1, 0], "transition_levels": [{"charges": "+1/0", "rests_on": "a hydrogen-like model with r²SCAN's band mass", "above_valence_band_eV": 0.71, "below_conduction_band_eV": 0.0, "kind": "shallow donor"}]}}}, "formation_energy_from_the_elements_in_mid_gap": {"about": "The guest comes from its element at 0 K, and any atom that it replaces returns to its own, so no compound limits their chemical potentials. The Fermi level is in the middle of HSE06's gap, and each method has its own lowest charge there. The elements have r²SCAN's structures and magnetic orders in each method, but for weak moments and moves worth under 0.05 eV, and any change that r²SCAN found in a larger supercell is added in each. Unless it's noted otherwise, the r²SCAN and rev-vdW-DF2 values are VASP's, shifted by our DFT code's difference from it on single points in r²SCAN. The HSE06 value comes from the same code and supercells as its levels, with no dispersion forces. The rev-vdW-DF2 value comes from single points in VASP on r²SCAN's structures and spins, at each charge within 0.5 eV of the lowest in r²SCAN. HSE06's and rev-vdW-DF2's formation energies haven't been checked against measurements.", "r²SCAN": {"program": "VASP, shifted towards our DFT code", "charge": 1, "energy_eV": 0.71}, "HSE06": {"program": "our DFT code", "charge": 1, "energy_eV": 0.66, "by_charge_with_fermi_level_at_valence_band_top_eV": {"+1": 0.28}}, "rev-vdW-DF2": {"program": "VASP, shifted towards our DFT code", "charge": 1, "energy_eV": 0.87}, "agreement": {"on_the_sign": "they agree", "spread_eV": 0.21, "spread_as_percent_of_the_mean_size": 28}}, "explaining_quantities": {"about": "These are for the first supercell, and the charges that came out stable, except those whose energy is only an estimate. Each functional relaxes from the last one's structure, and stops once it's predicted to gain under 8 meV more (16 in r²SCAN, after its first step), so distances may be a few hundredths of an Å off its own minimum, or still the last one's. One k-point can split bonds that should be equal, by as much as 6% for a soft centre in a narrow gap, and so a splitting of that size doesn't show a real distortion. A guest's move off its site may be false too. Orbitals are Kohn–Sham ones at the supercell's one k-point, which misses the band edges, and count from that functional's own valence-band top with no correction for the cell's charge, so they aren't transition levels. The nearest atoms needn't all be bonded.", "host_band_edges_on_r²SCAN's_structure_with_the_mean_potentials_aligned": {"r²SCAN": {"valence_band_top_eV": 0.0, "conduction_band_bottom_eV": 0.39}, "HSE06": {"valence_band_top_eV": -0.14, "conduction_band_bottom_eV": 0.62}}, "host_static_permittivity_in_r²SCAN_principal_values": [17.6, 17.6, 17.6], "r²SCAN": {"moments_and_shares": "within VASP's atomic spheres", "nearest_atoms_of_the_replaced_atom_Å": {"Ge": [2.45, 2.45, 2.46, 2.46]}, "by_charge": {"+1": {"no_atom_moved_in_this_functional": true, "nearest_atoms_Å": {"Ge": [2.62, 2.62, 2.63, 2.63]}, "guest_off_its_site_Å": 0.03, "largest_move_of_a_host_atom_Å": 0.19, "the_cell's_moment_μB": 0, "highest_filled_orbital": {"eV": -0.28, "percent_on_the_guest": 2}, "lowest_empty_orbital": {"eV": 0.98, "percent_on_the_guest": 4}}}}, "HSE06": {"moments_and_shares": "Hirshfeld's and Voronoi's, in our DFT code", "nearest_atoms_of_the_replaced_atom_Å": {"Ge": [2.45, 2.45, 2.46, 2.46]}, "by_charge": {"+1": {"no_atom_moved_in_this_functional": true, "nearest_atoms_Å": {"Ge": [2.62, 2.62, 2.63, 2.63]}, "guest_off_its_site_Å": 0.03, "largest_move_of_a_host_atom_Å": 0.19, "the_cell's_moment_μB": 0, "highest_filled_orbital": {"eV": -0.35, "percent_on_the_guest": 2}, "lowest_empty_orbital": {"eV": 1.37, "percent_on_the_guest": 5}}}}, "DD-RSH-CAM": {"moments_and_shares": "Hirshfeld's and Voronoi's, in our DFT code", "nearest_atoms_of_the_replaced_atom_Å": {"Ge": [2.45, 2.45, 2.46, 2.46]}, "by_charge": {"+1": {"no_atom_moved_in_this_functional": true, "nearest_atoms_Å": {"Ge": [2.62, 2.62, 2.63, 2.63]}, "guest_off_its_site_Å": 0.03, "largest_move_of_a_host_atom_Å": 0.19, "the_cell's_moment_μB": 0, "highest_filled_orbital": {"eV": -0.31, "percent_on_the_guest": 2}, "lowest_empty_orbital": {"eV": 1.23, "percent_on_the_guest": 5}}}}}, "structure": {"host": {"relaxed_in": "r²SCAN", "relaxed_by": "our DFT code", "origin_choice": 2, "cell": {"a": 5.676}, "sites": [["Ge", "8a", 0.125, 0.125, 0.125]], "starting_structure": "a measured one from the Crystallography Open Database"}, "defect_in_r²SCAN": {"supercell_vectors_Å": [[8.515, -8.515, 0.0], [8.515, 0.0, 8.515], [0.0, -8.515, 8.515]], "the_16_nearest_atoms_from_the_guest_by_charge_Å": {"+1": [["Ge", 1.5, -1.5, 1.54], ["Ge", -1.51, 1.49, 1.54], ["Ge", 1.53, 1.53, -1.49], ["Ge", -1.53, -1.53, -1.49], ["Ge", -0.02, 2.86, -2.83], ["Ge", 2.86, -0.02, -2.83], ["Ge", 0.01, -2.87, -2.83], ["Ge", -2.87, 0.01, -2.83], ["Ge", 2.85, -2.86, 0.02], ["Ge", -2.86, 2.85, 0.02], ["Ge", 2.86, 2.86, 0.06], ["Ge", -2.87, -2.87, 0.07], ["Ge", 0.02, 2.85, 2.89], ["Ge", 2.85, 0.03, 2.89], ["Ge", -0.04, -2.86, 2.89], ["Ge", -2.86, -0.03, 2.89]]}}}, "notes": {"on all the methods": ["Charges from +1 to −1 were calculated, in a supercell of 54 atoms whose images lie 12.0 Å apart. There, at one mean-value k-point, away from Γ, VASP relaxed 17 defect structures with PBEsol, and then, with r²SCAN, the best at each charge that the defect held. A relaxation stops, often at its first step in the second functional, once it is predicted to gain under 4 meV more in the first or 8 meV in the second (16 after its first step), and that gain is counted. One that runs out of steps may have up to 50 meV left. The size correction (after Kumagai and Oba) uses a static permittivity of 17.6. Across a direct gap of only 0.35 eV that permittivity may be too large, and so the correction too small. Of the structures in PBEsol, 4 began from random distortions, at a charge of +1. Where PBEsol left other forms near the best there, the lowest few were relaxed in r²SCAN too. Last, one in PBEsol began from the best structure of a nearby charge. That stage found no clearly lower state that is counted.", "At a charge of +1, it has 4 Ge at 2.62 Å, where Ge had 4 Ge at 2.46 Å.", "With so narrow a gap in r²SCAN the bands are far from parabolic, so the band mass is rough, and so is a shallow level's depth.", "Only the nearest neighbours are listed, so longer bonds may be left out.", "Every value leaves out spin–orbit coupling, which in r²SCAN narrows the host's gap by 0.09 eV (26%).", "The host was relaxed with its symmetry kept. On a coarser k-mesh that both codes took, VASP's gap with the supercell's PAW files differs from our DFT code's in HSE06 by −0.033 eV (−4.3%), and in DD-RSH-CAM by −0.028 eV (−4.0%).", "DD-RSH-CAM's share of exact exchange comes from the electronic permittivity in r²SCAN, and wasn't made self-consistent. Fitted to the screening in the random-phase approximation on r²SCAN's bands, its inverse range is 1.20 Å⁻¹.", "On r²SCAN's lattice Ge's conduction-band bottom lies at Γ in r²SCAN, and in HSE06 the valleys at Γ and L are level to within 0.01 eV. A shallow donor's estimate takes the mass at Γ, which is much lighter, so it is too shallow.", "The search can still miss a lower structure. In 91 settled defects of a random sample, twelve further random starting structures at each charge that they held lowered the least energy at some Fermi level by over 0.1 eV in 11, in r²SCAN's first supercell. The median of those falls was 0.4 eV (17% of the gap), and the largest 1.9 eV. Counting unstable charges too, 27 of 424 states fell by over 0.1 eV. This record's values include no such further random structures.", "To scale any error here, 0.1 eV is 13% of this crystal's gap in HSE06. The tests and other runs of ours that the methods' notes cite mostly used earlier builds of the programs."], "on r²SCAN": ["Aligned by the mean electrostatic potential, HSE06's valence-band top lies 0.14 eV below r²SCAN's, and its conduction-band bottom 0.23 eV above r²SCAN's, whose gap is 0.39 eV with the supercell's settings. Unless it is said below, a deep level stays put while those edges move, so its depth changes by that edge's shift.", "With r²SCAN, VASP also relaxed the states that are stable or nearly so in a larger supercell, of 128 atoms whose images lie 16.1 Å apart, and corrected them likewise. That changed their energies by −0.02 eV at +1. In that cell they and the perfect crystal were last relaxed with four k-points in place of one, which by itself changed their energies by up to 0.01 eV. The results include those changes, while the structures are the first cell's. Any other charge takes the change of the nearest one that was repeated. Counting from the valence-band top, the first cell alone gave (+1/0) shallow, under 0.01 eV from the conduction-band bottom by a hydrogen-like model.", "The level (+1/0) is shallow: no deeper state of its electron was found by a search that began in PBEsol, and a hydrogen-like model with a calculated band mass of 0.047 free-electron masses binds it by under 0.01 eV. No negative state was found to be stable in the gap (though the crossing (+1/−1) lies only 0.34 eV inside the conduction band).", "At a charge of −1 it or the atoms near it can rearrange, but the best such structure that was found misses being stable by 0.68 eV where it comes nearest: it has 3 Ge at 2.64 to 2.67 Å, where Ge had 4 Ge at 2.46 Å (of which 1 Ge is now 3.34 Å away), and lies 0.5 Å off the site, and one Ge atom has moved 1.4 Å away from the defect's site.", "The chemical potentials rest on energies at 0 K in r²SCAN, by our DFT code, of the elements, the host and any competing phases, each relaxed within its symmetry and searched for lower magnetic states in small cells. Those phases were picked from lists of known and predicted crystals by earlier calculations and learned potentials' estimates, so one may have been missed. Unmeasured cells that seem to be only the host with a little of the guest weren't counted."], "on HSE06": ["Our DFT code then relaxed the perfect cell and three of the defect's structures in HSE06, on the same lattice. The perfect cell's atoms hardly moved. The valence-band top is the perfect cell's highest level, moved by HSE06's step from its k-point to the true top, and the gap of 0.8 eV is HSE06's by our DFT code.", "At each structure's end our DFT code searched for a lower electronic state, with the net spin free. The atoms were held in that search, so it can miss a state that is lower only once they have moved. For the states that count it found none more than 0.03 eV lower.", "With r²SCAN, VASP also relaxed the states that are stable or nearly so in a larger supercell, of 128 atoms whose images lie 16.1 Å apart, and corrected them likewise. That changed their energies by −0.02 eV at +1. In that cell they and the perfect crystal were last relaxed with four k-points in place of one, which by itself changed their energies by up to 0.01 eV. HSE06 wasn't run in that cell, and its energies at those charges are given the same changes. Any other charge takes the change of the nearest one that was repeated.", "As the Fermi level rises through the gap, the defect's charge goes from +1 to 0. (+1/0) is shallow: no deeper state of its electron was found, and a hydrogen-like model with a calculated band mass of 0.047 free-electron masses binds it by under 0.01 eV. No negative state was found to be stable in the gap (though the crossing (+1/−1) lies only 0.39 eV inside the conduction band).", "Counting from the valence-band top, the study from r²SCAN's energies, in the same gap, has (+1/0) shallow, under 0.01 eV from the conduction-band bottom by a hydrogen-like model.", "At a charge of −1 it can rearrange, but the best such structure that was found misses being stable by 0.77 eV where it comes nearest: it has 3 Ge at 2.63 to 2.68 Å, where Ge had 4 Ge at 2.46 Å (of which 1 Ge is now 3.31 Å away), and lies 0.5 Å off the site, and one Ge atom has moved 1.4 Å away from the defect's site.", "The defect's own relaxation in HSE06 gained 0.00 eV at +1, 0.01 eV at 0 and 0.00 eV at −1.", "A shallow level's depth isn't the hybrid's own, since the model takes the mass and permittivity that the study in r²SCAN used."], "on DD-RSH-CAM": ["Our DFT code then relaxed the perfect cell and three of the defect's structures in DD-RSH-CAM, on the same lattice. The perfect cell's atoms hardly moved. The valence-band top is the perfect cell's highest level, moved by DD-RSH-CAM's step from its k-point to the true top, and the gap of 0.7 eV is DD-RSH-CAM's by our DFT code. DD-RSH-CAM's share of exact exchange falls from 100% at short range to 6% at long range, which is the inverse of the crystal's electronic permittivity, and is half way between at 0.4 Å.", "At each structure's end our DFT code searched for a lower electronic state, with the net spin free. The atoms were held in that search, so it can miss a state that is lower only once they have moved. For the states that count it found none more than 0.03 eV lower.", "With r²SCAN, VASP also relaxed the states that are stable or nearly so in a larger supercell, of 128 atoms whose images lie 16.1 Å apart, and corrected them likewise. That changed their energies by −0.02 eV at +1. In that cell they and the perfect crystal were last relaxed with four k-points in place of one, which by itself changed their energies by up to 0.01 eV. DD-RSH-CAM wasn't run in that cell, and its energies at those charges are given the same changes. Any other charge takes the change of the nearest one that was repeated.", "As the Fermi level rises through the gap, the defect's charge goes from +1 to 0. (+1/0) is shallow: no deeper state of its electron was found, and a hydrogen-like model with a calculated band mass of 0.047 free-electron masses binds it by under 0.01 eV. No negative state was found to be stable in the gap (though the crossing (+1/−1) lies only 0.30 eV inside the conduction band).", "Counting from the valence-band top, the study from r²SCAN's energies, in HSE06's gap of 0.8 eV, has (+1/0) shallow, under 0.01 eV from the conduction-band bottom by a hydrogen-like model.", "At a charge of −1 it can rearrange, but the best such structure that was found misses being stable by 0.61 eV where it comes nearest: it has 3 Ge at 2.64 to 2.68 Å, where Ge had 4 Ge at 2.46 Å (of which 1 Ge is now 3.27 Å away), and lies 0.6 Å off the site, and one Ge atom has moved 1.4 Å away from the defect's site.", "The defect's own relaxation in DD-RSH-CAM gained 0.00 eV at +1, 0.01 eV at 0 and 0.02 eV at −1.", "A shallow level's depth isn't the hybrid's own, since the model takes the mass and permittivity that the study in r²SCAN used."]}, "run_times": ["HSE06 single point, with a search for lower states, in our DFT code (54 atoms): 136 s on 8 vCPUs (AMD EPYC).", "HSE06 relaxation, with a search for lower states, in our DFT code, 3 runs (54 atoms): 59 to 262 s each on 8 vCPUs (AMD EPYC, Intel Xeon).", "HSE06 band edges of the host in our DFT code (2 atoms): 6 s on 16 vCPUs (AMD EPYC).", "HSE06 relaxation, with a search for lower states, in our DFT code (54 atoms): 27 s on one H100.", "DD-RSH-CAM single point, with a search for lower states, in our DFT code (54 atoms): 165 s on 8 vCPUs (AMD EPYC).", "DD-RSH-CAM relaxation, with a search for lower states, in our DFT code, 2 runs (54 atoms): 87 to 339 s each on 8 vCPUs (AMD EPYC).", "DD-RSH-CAM band edges of the host in our DFT code (2 atoms): 5 s on 16 vCPUs (AMD EPYC).", "DD-RSH-CAM relaxation, with a search for lower states, in our DFT code, 2 runs (54 atoms): 24 to 29 s each on one H200.", "HSE06 single point of a reference in our DFT code, 2 runs (2 atoms): 16 to 18 s each on 8 vCPUs (AMD EPYC).", "r²SCAN single point, with a search for lower states, in our DFT code, 2 runs (54 atoms): 27 to 44 s each on 8 vCPUs (AMD EPYC).", "r²SCAN single point of a reference in our DFT code, 2 runs (2 atoms): 4 to 6 s each on 8 vCPUs (AMD EPYC, Intel Xeon)."]}